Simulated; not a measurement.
{"formula": "Sr5Ga2Bi", "space_group": "I4/mcm", "property": "relaxed structure and formation energy", "method": {"name": "r²SCAN", "program": "dft", "known_error": "On alloys and other crystals with few anions or none in our tests, it missed measured formation enthalpies by 0.05 eV per atom and volumes by 1.5% on average. Its competing phases and elements may have used any of our builds. Put on one zero, their energies agreed within 0.13 meV per atom in nine of ten, but about one magnetic run in fifty ended in another state."}, "notes": ["A learned potential took the relaxation's first steps, and DFT finished it. No distortion of lower symmetry was looked for, except any that an order of spins or orbitals brings, so the crystal may be unstable against one.", "The hull is built from a list of measured and predicted phases of these elements, in the same method. Most of those were relaxed by a learned potential and then loosely by DFT, which in a few left the potential's cell as it was.", "Without spin–orbit coupling, which lowers free atoms of Tl, Pb, Bi and Po, the cohesive energy is too high.", "The states at the Fermi level are averaged over about 0.1 eV.", "A label such as Sr1 counts that element's sites, in the structure's order.", "The formation energy is relative to fcc Sr (ferromagnetic in r²SCAN, unlike the real metal; the moments lower that metal by about 8 meV per Sr atom), α-Ga and rhombohedral Bi.", "Our list of phases has no other structure of this formula, so none was compared."], "caution": "Some of these results are doubtful; see the notes after them.", "values": {"formation_energy_eV_per_atom": -0.624, "energy_above_hull_meV_per_atom": null, "cohesive_energy_eV_per_atom": 2.74, "band_gap_eV": 0.0, "states_at_fermi_level_per_eV_per_atom": 0.37, "unenhanced_sommerfeld_coefficient_mJ_per_K2_per_mol_of_atoms": 0.88, "density_g_per_cm3": 4.55, "volume_Å3_per_atom": 35.88, "magnetic_order": "ferromagnetic", "kind_of_order_is_decided_in_this_method": false, "net_moment_μB_per_formula_unit": 2.29, "formation_energy_with_spin_orbit_eV_per_atom": -0.615, "band_gap_with_spin_orbit_eV": 0.0, "states_at_fermi_level_with_spin_orbit_per_eV_per_atom": 0.38, "dimensions_of_bonding": 3, "is_polar": false, "nearest_neighbours_Å": {"Ga–Ga": 2.61, "Sr–Ga": 3.3, "Sr–Bi": 3.61}, "neighbours": {"Sr1": "4 Ga at 3.48 Å, 8 Sr at 3.83 Å and 2 Bi at 3.91 Å", "Sr2": "3 Ga (2 at 3.30 and 1 at 3.41 Å), 2 Bi at 3.61 Å and 5 Sr at 3.83 to 4.34 Å", "Ga": "1 Ga at 2.61 Å and 8 Sr (4 at 3.30, 2 at 3.41 and 2 at 3.48 Å)", "Bi": "10 Sr (8 at 3.61 and 2 at 3.91 Å)"}, "lowest_mixture_of_other_formulas": null, "energy_above_that_mixture_meV_per_atom": null}, "structure": {"cell": {"a": 8.565, "c": 15.651}, "sites": [["Sr", "4c", 0, 0, 0], ["Sr", "16l", 0.1747, 0.6747, 0.1386], ["Ga", "8h", 0.3924, 0.8924, 0], ["Bi", "4a", 0, 0, 0.25]], "relaxed_in": "r²SCAN", "before_relaxation": {"source": "a calculated one from the Alexandria database", "space_group": "I4/mcm", "cell": {"a": 8.561, "c": 15.919}, "sites": [["Sr", "4c", 0, 0, 0], ["Sr", "16l", 0.1729, 0.6729, 0.1395], ["Ga", "8h", 0.3902, 0.8902, 0], ["Bi", "4a", 0, 0, 0.25]]}}, "notes_on_the_results": {"notes": ["The values with spin–orbit coupling rest on a further run, with no atom moved and the spins started along c. All the others leave it out. The coupling's change in the states at the Fermi level is only rough, above all near a band's edge, since its tetrahedra aren't corrected for the bands' curvature.", "A rougher run with slight opposed spins ended close enough in energy to parallel spins that those may not be the lowest, so the kind of order isn't decided.", "The relaxed crystal is itself among the listed phases, one from Alexandria.", "DFT often gives a metal weak moments that the real one lacks, so this one's may not be real."]}, "run_times": {"relaxation_and_ground_state": ["The learned potential PET-MAD, first guess at the structure, which DFT may not use (16 atoms): 10 s on 4 vCPUs (Intel Xeon).", "r²SCAN single point, 3 runs (16 atoms): from 14 s (75 k-points, light settings) to 27 s (4×4×4 k-mesh, spin-polarised, light settings) on 4 vCPUs (AMD EPYC), summing to 61 s.", "r²SCAN single point, 7 runs (spin-polarised, light settings): from 9 s (16 atoms, 75 k-points) to 39 s (32 atoms, 32 k-points) on 16 vCPUs (AMD EPYC), summing to 2.5 min.", "r²SCAN relaxation, 5 runs (16 atoms): from 9 s (75 k-points, 6 steps) to 26 s (75 k-points, spin-polarised, 7 steps) on 16 vCPUs (AMD EPYC), summing to 89 s.", "r²SCAN single point with band energies (16 atoms, 200 k-points, bands at 61 k-points, spin-polarised): 42 s on 16 vCPUs (AMD EPYC).", "r²SCAN single point with density of states (16 atoms, 32 k-points, 256-point k-mesh for the density of states, spin-polarised): 20 s on 16 vCPUs (AMD EPYC).", "r²SCAN+SOC single point with density of states (16 atoms, 32 k-points, 256-point k-mesh for the density of states): 53 s on 16 vCPUs (AMD EPYC).", "Together these used 1.7 vCPU-hours."]}}